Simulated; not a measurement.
{"formula": "FrTlMnCl4", "space_group": "P2_1/m", "property": "magnetocrystalline anisotropy and orbital moments", "method": {"name": "r²SCAN with spin–orbit coupling, in the projected form, by second variation", "program": "dft", "known_error": "On insulators with first-row d³ or high-spin d⁵ ions in our tests, it missed the measured anisotropy by up to 0.35 meV per magnetic atom. On eight of those in the DFT code, second variation missed by up to 0.13 meV, which was half of that crystal's measured value, and gave the wrong sign for one with a tiny anisotropy. r²SCAN has no unique form for spins that can tilt. On 60 random magnets with small cells, in the DFT code but with older PAW data and coarser k-meshes, the spin–orbit part in its multicollinear form, which we trust less, differed from the projected form's by a median of 21%, and had the other sign for 6. In the projected form, second variation came within 10% of self-consistent runs for 56 of the 58 of those that had both."}, "notes": ["These values belong to the calculated collinear order, which may well not be the real one, and another order would have others.", "In the calculated order, spins are opposed in all of the Mn–Mn pairs at 5.86 Å and in none at 6.39 Å. The real crystal's pattern can be another.", "With so heavy an element, second variation can be a third off a self-consistent result.", "The anisotropy is for 0 K, and includes the dipolar energy. We haven't tested the orbital moments against measurements.", "An element's sites are numbered as they come in the structure.", "The remaining notes are on the crystal's structure and ground state.", "Nearly all the compounds of Fr from which the hull is built are copies of like elements' compounds, so a missing competing phase is likelier than usual.", "In our tests on five chlorides and bromides, the gap in r²SCAN with a U was up to 1.5 eV too narrow.", "With spin–orbit coupling a gap in r²SCAN+U+rVV10 is usually too narrow, so it needn't be nearer the real one than the gap without.", "r²SCAN+U+rVV10 can choose the wrong magnetic order, or give one to a crystal that really has none."], "caution": "Some of these results are doubtful; see the notes after them.", "structure": {"cell": {"a": 6.395, "b": 7.236, "c": 10.335, "beta": 114.18}, "sites": [["Fr", "2e", 0.1553, 0.25, 0.4061], ["Tl", "2e", 0.3239, 0.25, 0.9834], ["Mn", "2e", 0.6742, 0.25, 0.7912], ["Cl", "2e", 0.8815, 0.25, 0.0412], ["Cl", "2e", 0.8893, 0.25, 0.6555], ["Cl", "4f", 0.5612, 0.4861, 0.2637]], "relaxed_in": "r²SCAN+U+rVV10 (U = 1.7 eV on Mn)", "starting_structure": "a guess, made by putting other elements into another crystal's structure, with its cell estimated from like compounds, by learned potentials and a fit to DFT's volumes"}, "values": {"anisotropy_constant_MJ_per_m3": 0.015, "anisotropy_energy_meV_per_magnetic_atom": 0.02, "easy_axis": "[1 0 0.38]", "hard_axis": "[−0.43 0 1]", "direction_is_clear_of_the_known_error": false, "orbital_moments_μB": {"spins along [1 0 0.38]": {"Mn": 0.005}, "spins along b": {"Mn": 0.005}}}, "ground_state": {"method": "r²SCAN+U+rVV10", "program": "dft", "energy_above_hull_meV_per_atom": 53, "magnetic_order": "antiferromagnetic"}, "notes_on_the_results": {"notes": ["Spin–orbit coupling is added to the collinear state by second variation. In r²SCAN the spin moments within atomic spheres are Mn ±4.23, Cl1 ±0.04, Cl2 ±0.05, Cl3 ±0.05 μB. This calculation leaves out the U, so its moments and gap differ from the ground state's. Without spin–orbit coupling, and on a rough k-mesh, the gap is about 3.7 eV.", "The easiest direction comes out as [1 0 0.38]. Spins along b cost 0.0199 meV per magnetic atom more, and along [−0.43 0 1], the hardest, 0.0283. The barrier between the first two is K = 0.0146 MJ/m³. K is less than semilocal functionals usually miss by in an insulator, so which direction is easier isn't settled.", "In meV per magnetic atom, the energy along b less that along [1 0 0.38] is made of +0.0200 from spin–orbit coupling in second variation and −0.0002 from the dipolar fields between the atoms (without a sample's shape). Half the change in each element's spin–orbit energy is Fr +0.0062, Tl +0.0044, Mn +0.0063, Cl +0.0025. That splits what two elements cause together equally between them, and would add up to the first part if second order were exact.", "Orbital moments are means over a site's atoms, projected on orthogonalised (Löwdin) atomic orbitals, in second variation, and positive where parallel to the atom's spin.", "The dipolar part is summed over the spin density of the run without spin–orbit coupling. It leaves out each atom's field on itself, taking an atom to be all the points that lie nearest to it. With touching spheres as the atoms, it would be +0.0011 meV per magnetic atom, in place of −0.0002.", "In its projected form, r²SCAN sees the spin density only along the direction that is being tested, so a tilt of the spins away from that direction has no exchange field.", "The finest k-mesh has 192 points, with a smearing of 0.05 eV. The directions are compared by their free energies at that smearing. The PAW data and the cutoff, of 528 eV, are the defaults of the DFT code.", "The remaining notes are on the crystal's structure and ground state.", "The crystal's relaxation moved far from the starting structure."]}, "run_times": {"this_property": ["r²SCAN single point (14 atoms, 24 k-points, spin-polarised): 23 s on 4 vCPUs (Intel Xeon).", "NumPy and SciPy, dipolar sum over the spin density: 14 s on 4 vCPUs (Intel Xeon).", "r²SCAN single point with force-theorem magnetic anisotropy, continued from the converged state, 2 runs (14 atoms, 24 k-points, spin-polarised): 76 s and 3.2 min (192-point k-mesh for the non-self-consistent bands) on 4 vCPUs (Intel Xeon).", "Together these used 20 vCPU-minutes."]}}